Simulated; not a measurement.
{"formula": "ZrCo3B2", "space_group": "R-3m", "property": "magnetic ground state among collinear orders", "method": {"name": "r²SCAN", "program": "dft", "known_error": "On metals of V to Ni other than oxides and halides in our tests, it told rightly whether a magnet has a net moment or is an antiferromagnet in 82 of 96, made strong magnets' net moments 14% too large on average, and gave moments to 13 of 22 that have no magnetic order. Its competing phases and elements may have used one too. Put on one zero, their energies agreed within 0.13 meV per atom in nine of ten, but about one magnetic run in fifty ended in another state."}, "notes": ["A measured crystal that otherwise matches it is reported with a distortion to a lower symmetry, which the calculated one lacks.", "r²SCAN puts the magnetic metals Cr, Fe and Co too low in energy beside many of their compounds, so one that has been made can seem unstable, most of all where that element is among its competing phases."], "structure": {"cell": {"a": 8.343, "c": 8.998}, "sites": [["Zr", "3a", 0, 0, 0], ["Zr", "6c", 0, 0, 0.3298], ["Co", "9d", 0.5, 0, 0.5], ["Co", "18h", 0.1659, 0.8341, 0.5274], ["B", "18f", 0.3746, 0, 0]], "relaxed_in": "r²SCAN", "starting_structure": "a measured one from the Crystallography Open Database"}, "values": {"magnetic_order": "none", "kind_of_order_is_decided_in_this_method": true, "net_moment_μB_per_formula_unit": 0.0}, "ground_state": {"method": "r²SCAN", "program": "dft", "energy_above_hull_meV_per_atom": 47}, "notes_on_the_results": {"notes": ["The crystal's relaxation began in space group R-3 with 18 atoms in the primitive cell, and ended within 0.03 Å of the higher symmetry of space group R-3m.", "No lower state came from starting with parallel or opposed spins."]}}